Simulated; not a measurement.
{"formula": "Sr2Ca3Au4", "space_group": "P2_1/c", "property": "Bader charges", "method": {"name": "r²SCAN, with Bader's analysis of the density", "program": "our DFT code", "known_error": "In our tests on over 100 crystals, our DFT code's and VASP's mean charges of an element differed by 0.01 e in the median, and by about 0.3 e at most, in perchlorates, where our DFT code's match a calculation with all the electrons."}, "notes": ["A Bader charge is not an oxidation state: in a salt it's usually smaller, and in an alloy it also counts how the atoms share the space.", "Our own script averages the atoms' charges, and gives any maximum of the density on a bond between two like atoms of a non-metal or metalloid to those atoms.", "Electrons between the atoms, as in an electride, count as an atom's unless the density has a maximum there.", "The values leave out spin–orbit coupling."], "values": {"mean_charges_e": {"Sr": 1.35, "Ca": 1.35, "Au": -1.69}, "mean_basin_volumes_Å3": {"Sr": 21.5, "Ca": 15.1, "Au": 40.7}}, "structure": {"cell": {"a": 8.179, "b": 8.147, "c": 7.989, "beta": 109.4}, "sites": [["Sr", "4e", 0.3067, 0.1757, 0.4314], ["Ca", "2a", 0, 0, 0], ["Ca", "4e", 0.2526, 0.6698, 0.2525], ["Au", "4e", 0.0031, 0.127, 0.6274], ["Au", "4e", 0.4169, 0.5376, 0.6355]], "relaxed_in": "r²SCAN", "starting_structure": "a calculated one from the Alexandria database"}, "ground_state": {"method": "r²SCAN", "program": "our DFT code", "energy_above_hull_meV_per_atom": 0, "magnetic_order": "none"}, "run_times": {"this_property": ["Our DFT code, r²SCAN single point with Bader charges (18 atoms, 180 k-points): 38 s on 16 vCPUs (AMD EPYC)."]}}